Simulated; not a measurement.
{"formula": "Tl3PO4", "space_group": "P6_3", "property": "second-order optical susceptibility", "method": {"name": "r²SCAN perturbation theory to third order, for the electrons at low frequency with the ions held", "program": "The DFT code, with our own scripts for the figures over directions", "known_error": "In our tests on 17 crystals with gaps over 1.5 eV in r²SCAN, a main entry was typically 15% from the one measured with infrared light and at worst 3 times it, in NaNO₂, and small entries were far rougher."}, "notes": ["The response has local fields but no excitons, and keeps r²SCAN's own gap, which is about 3.0 eV on its k-mesh, though a mesh can miss the band edges.", "d is half of χ⁽²⁾, in Voigt's notation with x along a and z along c. Symmetry, and Kleinman's at low frequency, gives the entries that aren't listed, and all change sign in the inverted crystal.", "A powder's d is Kurtz and Perry's root mean square over orientations, which ignores phase matching. The largest d is a size, without its sign.", "Miller's ratio is the powder's d over the cube of the mean linear susceptibility.", "The tests that give the known error had no compound of Tl.", "The values leave out spin–orbit coupling.", "The remaining notes are on the crystal's structure and ground state.", "The gap in r²SCAN is typically 20 to 30% too narrow, by our tests.", "With spin–orbit coupling a gap in r²SCAN is usually too narrow, so it needn't be nearer the real one than the gap without."], "values": {"powder_d_pm_per_V": 4.85, "largest_d_with_pump_and_harmonic_polarised_alike_pm_per_V": 11.6, "light_polarised_for_that_d": "along c", "d_pm_per_V": {"d33": -11.6, "d31": 2.73}, "refractive_indices_for_light_polarised": {"across c": 2.046, "along c": 2.101}, "miller_ratio_pm_per_V": 0.14}, "structure": {"cell": {"a": 8.527, "c": 5.088}, "sites": [["Tl", "6c", 0.0904, 0.3594, 0], ["P", "2b", "1/3", "2/3", 0.4871], ["O", "2b", "1/3", "2/3", 0.1794], ["O", "6c", 0.1383, 0.5374, 0.5829]], "relaxed_in": "r²SCAN", "starting_structure": "a calculated one from the Materials Project"}, "ground_state": {"method": "r²SCAN", "program": "dft", "energy_above_hull_meV_per_atom": 0, "magnetic_order": "none"}, "run_times": {"this_property": ["r²SCAN DFPT Raman tensors and χ⁽²⁾ with their ground state (16 atoms, 12 k-points, 45-point k-mesh for the density and further k-points of its own for the field's response): 40 s on 16 vCPUs (AMD EPYC)."]}}